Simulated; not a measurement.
{"formula": "HgS", "space_group": "P3_221", "property": "Bader charges", "method": {"name": "r²SCAN+rVV10, with Bader's analysis of the density", "program": "our DFT code", "known_error": "In our tests on over 100 crystals, our DFT code's and VASP's mean charges of an element differed by 0.01 e in the median, and by about 0.3 e at most, in perchlorates, where our DFT code's match a calculation with all the electrons."}, "notes": ["A Bader charge is not an oxidation state: in a salt it's usually smaller, and in an alloy it also counts how the atoms share the space.", "Our own script averages the atoms' charges, and gives any maximum of the density on a bond between two like atoms of a non-metal or metalloid to those atoms.", "The values leave out spin–orbit coupling.", "The remaining notes are on the crystal's structure and ground state.", "The gap in r²SCAN+rVV10 is typically 20 to 30% too narrow, by our tests."], "structure": {"cell": {"a": 4.161, "c": 9.533}, "sites": [["Hg", "3a", 0.277, 0, "2/3"], ["S", "3b", 0.5075, 0, "1/6"]], "relaxed_in": "r²SCAN+rVV10", "starting_structure": "a measured one from the Crystallography Open Database"}, "values": {"mean_charges_e": {"Hg": 0.58, "S": -0.58}, "mean_basin_volumes_Å3": {"Hg": 23.5, "S": 24.1}}, "ground_state": {"method": "r²SCAN+rVV10", "program": "our DFT code", "energy_above_hull_meV_per_atom": 0, "magnetic_order": "none"}, "run_times": {"this_property": ["Our DFT code, r²SCAN+rVV10 single point with Bader charges (6 atoms, 300 k-points): 11 s on 4 vCPUs (AMD EPYC)."]}}